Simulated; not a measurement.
{"formula": "Ba2AgAu2", "space_group": "C2/m", "property": "electric field gradients and quadrupole couplings", "method": {"name": "r²SCAN", "program": "dft", "known_error": "These runs use's own PAW data, which differ from the ground state's."}, "notes": ["The gradients are for atoms at rest. Vzz is the tensor's principal value of largest size. A coupling is the size of eQVzz/h, for the isotope's tabulated quadrupole moment Q (Stone, IAEA, INDC(NDS)-0833, 2021). A site's number counts its element's sites in the structure's order.", "Spin–orbit coupling is left out, which can move the gradients at and beside Au. In our tests it moved some heavy elements' by next to nothing, and Bi's in Bi₂Se₃ by over half."], "caution": "Some of these results are doubtful; see the notes after them.", "structure": {"cell": {"a": 11.983, "b": 4.739, "c": 12.407, "beta": 118.12}, "sites": [["Ba", "4i", 0.0866, 0, 0.3944], ["Ba", "4i", 0.3113, 0, 0.8589], ["Ag", "4i", 0.4123, 0, 0.1799], ["Au", "4i", 0.0516, 0, 0.918], ["Au", "4i", 0.3712, 0, 0.388]], "relaxed_in": "r²SCAN", "starting_structure": "a calculated one from the Alexandria database"}, "values": {"sites": {"Ba1": {"Vzz_1e21_V_per_m2": 3.67, "asymmetry": 0.24, "isotope": "137Ba", "quadrupole_coupling_size_MHz": 21.0, "highest_NQR_line_MHz": 10.6}, "Ba2": {"Vzz_1e21_V_per_m2": 2.7, "asymmetry": 0.21, "isotope": "137Ba", "quadrupole_coupling_size_MHz": 15.4, "highest_NQR_line_MHz": 7.77}, "Ag": {"Vzz_1e21_V_per_m2": 9.84, "asymmetry": 0.04}, "Au1": {"Vzz_1e21_V_per_m2": 24.0, "asymmetry": 0.15, "Vzz_axis": "at 86° to its shortest bond (to Ag)", "isotope": "197Au", "quadrupole_coupling_size_MHz": 318, "highest_NQR_line_MHz": 160}, "Au2": {"Vzz_1e21_V_per_m2": 13.0, "asymmetry": 0.97, "Vzz_axis": "along b", "isotope": "197Au", "quadrupole_coupling_size_MHz": 173, "highest_NQR_line_MHz": 98.8}}}, "ground_state": {"method": "r²SCAN", "program": "dft", "energy_above_hull_meV_per_atom": 14, "magnetic_order": "none"}, "notes_on_the_results": {"notes": ["By Löwdin's projections in the DFT code, Au1's d orbitals hold 9.75 electrons, and dxy + dx²−y² − (dxz + dyz)/2 − dz² is 0.00, with z along the axis of Vzz; Au2's d orbitals hold 9.74 electrons, and dxy + dx²−y² − (dxz + dyz)/2 − dz² is 0.00, with z along the axis of Vzz. These counts move charge from anions to cations, so they compare only between sites with like neighbours, and to about 0.03 electron. A positive imbalance makes Vzz more positive, but uneven p orbitals, which aren't counted, often outweigh it.", "The gradient at Au1 and Au2 is less sure than the known error says. Those of linear gold(I) were 11 to 38% too small, and those of square-planar gold(III) up to 1.9 mm/s off, most of all where the measured one is near zero.", "At Ba1, Ba2 and Ag, a coarser mesh of k-points may change the gradient by up to a quarter, or by 0.04 × 10²¹ V/m² where it is small.", "Where the asymmetry is near 1, Vzz's sign and axis say little."]}, "run_times": {"this_property": ["r²SCAN single point with electric field gradients (10 atoms, 1,512 k-points): 68 s on 16 vCPUs (Intel Xeon).", "r²SCAN single point with electric field gradients on a coarser k-mesh as a check (10 atoms, 588 k-points): 2.0 min on 4 vCPUs (Intel Xeon).", "r²SCAN single point (10 atoms, 405 k-points): 32 s on 16 vCPUs (AMD EPYC).", "Together these used 35 vCPU-minutes."]}}